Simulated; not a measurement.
{"formula": "CsSmMnBr6", "space_group": "P312", "property": "refractive index and optical absorption", "method": {"name": "r²SCAN+U+rVV10 by independent particles, moved to HSE06's gap, without excitons, local fields, phonons or spin–orbit coupling", "program": "our DFT code", "known_error": "We have no test on magnets or with 4f electrons held in the core, and in our tests on 54 other crystals with direct gaps over 1.2 eV, it missed the refractive index measured below the gap by 3% on average."}, "notes": ["In a magnet one shift for all transitions is crude, and those within an ion's own shell, which colour many such crystals, are missing. The 4f electrons of Sm are held in the core, so every transition from or to them is missing, and the real crystal can absorb light below these onsets.", "The onsets share the error of HSE06's gap. We have no test on such salts of divalent manganese, and in our tests on ten ionic halides without moments, to which it gave 4 to 6 eV, HSE06 was 1.1 to 2.6 eV narrower than the measured band gap.", "Coordinates of k are in the reciprocal axes of the conventional cell.", "The remaining notes are on the crystal's structure and ground state.", "Sm is calculated as trivalent, with its 4f electrons held in the core, so their moment and levels are left out. Its PAW file is pslibrary's, regenerated with an added f projector that was set by agreement with VASP.", "Sm's empty 4f level may really lie below the conduction band, and narrow the gap.", "In our tests on five chlorides and bromides, the gap in r²SCAN with a U was up to 1.5 eV too narrow.", "r²SCAN+U+rVV10 can choose the wrong magnetic order, or give one to a crystal that really has none."], "caution": "The crystal's structure or ground state is in some doubt; see the notes after the results.", "structure": {"cell": {"a": 7.162, "c": 7.947}, "sites": [["Cs", "1a", 0, 0, 0], ["Sm", "1d", "1/3", "2/3", 0.5], ["Mn", "1f", "2/3", "1/3", 0.5], ["Br", "6l", 0.3793, 0.0157, 0.2977]], "relaxed_in": "r²SCAN+U+rVV10 (U = 1.7 eV on Mn)", "starting_structure": "a calculated one from the Alexandria database"}, "values": {"refractive_index_at_long_wavelengths": 1.74, "electronic_permittivity": 3.04, "refractive_index_at_589_nm": 1.78, "refractive_index_at_589_nm_by_polarisation": {"across c": 1.79, "along c": 1.77}, "birefringence_at_long_wavelengths": 0.014, "birefringence_at_589_nm": 0.017, "abbe_number": 30, "onset_of_direct_absorption_at_1_per_μm_eV": 4.85, "onset_above_band_gap_eV": 0.15, "onset_of_direct_absorption_at_10_per_μm_eV": 5.59, "direct_absorption_at_589_nm_per_μm": 0, "efficiency_of_an_ideal_solar_cell_0.5_μm_thick_by_direct_absorption_percent": 0.0}, "ground_state": {"method": "r²SCAN+U+rVV10", "program": "our DFT code", "energy_above_hull_meV_per_atom": 62, "magnetic_order_without_4f_moments": "ferromagnetic", "kind_of_order_is_decided_in_this_method": false}, "notes_on_the_results": {"notes": ["Every transition is moved up by 0.74 eV, which makes the least direct gap 4.72 eV, as in HSE06. That is also its band gap, to within 0.02 eV.", "The transition across r²SCAN+U+rVV10's least direct gap, at a point near k = (0, 0, 0.08), is weak: its Kane energy 2|p|²/m is 0.37 eV, as a mean over polarisations (0.56 across c and 0.00 along c). That is summed over the 2 transitions within about 0.03 eV of the lowest. The first transition at that point whose mean Kane energy is 1 eV or more lies 0.67 eV higher.", "Some polarisation reaches 1 per μm at 4.82 eV, and at 5.28 eV all of them do, a spread of 0.46 eV. By axis, it is first reached at 4.82 eV across c and 5.24 eV along c. In between, the strongest absorption falls back to 0.37 per μm, at 5.22 eV.", "Up to 12 eV, the mean ε₂, smoothed by 0.1 eV, has peaks of 3.4 at 6.1 eV and 4.5 at 7.8 eV.", "The remaining notes are on the crystal's structure and ground state.", "The magnetic order is undecided, since the lowest states are too close to rank with confidence. The spins lie 7.2 Å or more apart and hardly couple, so they would be paramagnetic at all but the lowest temperatures.", "The gap depends on the order: in r²SCAN+U+rVV10 and on the same k-points, another state, with opposed spins and no net moment, has a gap that is 0.16 eV wider."]}, "run_times": {"this_property": ["Our DFT code, HSE06 single point with band energies (9 atoms, 3×3×3 k-mesh, bands at 8 k-points, spin-polarised): 4.8 min on 16 vCPUs (Intel Xeon).", "Our DFT code, r²SCAN+U+rVV10 single point with independent-particle optics (9 atoms, 192 k-points, 111 bands, k·p interpolation between the k-points, spin-polarised): 70 s on 16 vCPUs (Intel Xeon).", "Our DFT code, r²SCAN+U+rVV10 single point with independent-particle optics (9 atoms, 192 k-points, 1 k-point for the optics, 38 empty bands, spin-polarised): 46 s on 16 vCPUs (Intel Xeon).", "Together these used 1.8 vCPU-hours."]}}